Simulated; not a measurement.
{"formula": "Sr2SiO4", "space_group": "Pnma", "property": "orbital make-up of the electronic states", "method": {"name": "r²SCAN, with Löwdin's projections of the states", "program": "our DFT code", "known_error": "In our tests on 61 crystals, our DFT code and VASP agreed within 0.05 eV on a centre and 1 point on a share nine times in ten, but another choice of orbitals often changes a share by 10 to 60% of itself, and typically moves a centre by 0.1 eV, or by 0.3 for an early metal's d and 0.7 for a metal's p."}, "notes": ["Our DFT code projects the states on free atoms' orbitals, made orthogonal by Löwdin's method, and our own script averages over energy, so counts and shares are approximate.", "A shell's centre is the mean energy of the middle 80% of its filled states, over all its element's atoms, and its marks are the means around their 10% and 90% points. Its count includes its share of the bonds, so a formally empty shell has one too.", "What a shell has below the lowest energy that is counted, as in the 2s bands of N, O and F, is left out, so its count can be short.", "Energies are from the valence-band top, and states are counted down to −12 eV. A shell may have gaps between its marks, so its centre is a mean and needn't be a level. Weight in a distant band can pull a mark far out, and the centre too.", "The shares of the highest filled and the lowest empty state are means over any states that are degenerate with them. Those within 0.3 eV can differ, since a flatter band nearby can outweigh that state.", "The empty d shell of Sr is projected on for the shares, and not for the counts.", "The d shell of Sr is wide enough to take in part of the neighbours' states, so its weight in the filled states can be too high.", "The remaining notes are on the crystal's structure and ground state.", "A real form can lie above another if it is made at high pressure or temperature. DFT can also misrank two forms, as r²SCAN puts rutile above anatase, and hcp Co above bcc.", "The gap in r²SCAN is typically 20 to 30% too narrow, by our tests."], "caution": "Some of these results are doubtful; see the notes after them.", "values": {"filled_shells": {"Si 3p": {"electrons_per_atom": 0.9, "centre_eV": -3.44, "lower_mark_eV": -3.8, "upper_mark_eV": -2.3}, "O 2p": {"electrons_per_atom": 5.3, "centre_eV": -1.89, "lower_mark_eV": -4.1, "upper_mark_eV": -0.4}}, "shares_within_0.3_eV_of_the_valence_band_top_percent": {"O 2p": 96, "Sr 4d": 3, "the rest": 1}, "shares_within_0.3_eV_of_the_conduction_band_bottom_percent": {"Sr 4d": 16, "O 2p": 3, "Si 3p": 1, "the rest": 80}, "shares_of_the_highest_filled_state_percent": {"O 2p": 98, "Sr 4d": 1, "the rest": 1}, "shares_of_the_lowest_empty_state_percent": {"Sr 4d": 14, "O 2p": 1, "Si 3p": 1, "the rest": 84}}, "structure": {"cell": {"a": 7.076, "b": 5.601, "c": 9.82}, "sites": [["Sr", "4c", 0.0038, 0.25, 0.1965], ["Sr", "4c", 0.3449, 0.25, 0.9253], ["Si", "4c", 0.2788, 0.25, 0.5795], ["O", "4c", 0.0072, 0.25, 0.9259], ["O", "4c", 0.1844, 0.25, 0.426], ["O", "8d", 0.1982, 0.012, 0.6549]], "relaxed_in": "r²SCAN", "starting_structure": "a calculated one from the Materials Project"}, "ground_state": {"method": "r²SCAN", "program": "our DFT code", "energy_above_hull_meV_per_atom": 6, "magnetic_order": "none"}, "notes_on_the_results": {"notes": ["The rest of the states lies in shells that aren't named, such as most elements' outer s, or in no orbital, as between the atoms. At the conduction-band bottom it is so large that the named shells are a poor description. Most metals' empty p shells aren't projected on, so their neighbours' counts and shares take in part of that weight.", "The remaining notes are on the crystal's structure and ground state.", "The crystal lies 6 meV per atom above another structure of this formula, one from the Materials Project in space group P2_1/c."]}, "run_times": {"this_property": ["Our DFT code, r²SCAN single point with density of states, 2 runs (28 atoms, 60 k-points, 480-point k-mesh for the density of states): 35 to 59 s each on 16 vCPUs.", "Of these, the runs added for the analysis of the shells used 9.3 vCPU-minutes.", "Of these, the runs added for the analysis of the band edges used 16 vCPU-minutes."]}}